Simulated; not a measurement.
{"formula": "Zr2Co21B6", "space_group": "Fm-3m", "property": "Bader charges", "method": {"name": "r²SCAN, with Bader's analysis of the density", "program": "our DFT code", "known_error": "In our tests on over 100 crystals, our DFT code's and VASP's mean charges of an element differed by 0.01 e in the median, and by about 0.3 e at most, in perchlorates, where our DFT code's match a calculation with all the electrons."}, "notes": ["Sites are numbered by element in the order of the structure's list, and are given only where an element's atoms differ by 0.05 e or more.", "A Bader charge is not an oxidation state: in a salt it's usually smaller, and in an alloy it also counts how the atoms share the space.", "Our own script averages the atoms' charges, and gives any maximum of the density on a bond between two like atoms of a non-metal or metalloid to those atoms.", "Electrons between the atoms, as in an electride, count as an atom's unless the density has a maximum there.", "The remaining notes are on the crystal's structure and ground state.", "r²SCAN puts the magnetic metals Cr, Fe and Co too low in energy beside many of their compounds, so one that has been made can seem unstable, most of all where that element is among its competing phases.", "r²SCAN can give a metal moments that are too large, or that the real one lacks, and can choose the wrong order."], "values": {"mean_charges_e": {"Zr": 1.61, "Co": 0.0, "B": -0.52}, "charges_of_unlike_sites_e": {"Co1": 0.29, "Co2": -0.02, "Co3": -0.02}, "mean_basin_volumes_Å3": {"Zr": 11.9, "Co": 10.6, "B": 7.6}}, "structure": {"cell": {"a": 10.542}, "sites": [["Zr", "8c", 0.25, 0.25, 0.25], ["Co", "4a", 0, 0, 0], ["Co", "32f", 0.3865, 0.3865, 0.3865], ["Co", "48h", 0, 0.1717, 0.1717], ["B", "24e", 0.2704, 0, 0]], "relaxed_in": "r²SCAN", "starting_structure": "a measured one from the Crystallography Open Database"}, "ground_state": {"method": "r²SCAN", "program": "our DFT code", "energy_above_hull_meV_per_atom": 55, "magnetic_order": "ferromagnetic"}, "run_times": {"this_property": ["Our DFT code, r²SCAN single point with Bader charges (29 atoms, 7×7×7 k-mesh, spin-polarised): 86 s on 16 vCPUs (AMD EPYC)."]}}